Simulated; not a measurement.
{"formula": "Mn2(PO4)F", "space_group": "C2/c", "property": "orbital make-up of the electronic states", "method": {"name": "r²SCAN+U (U = 1.7 eV on Mn), with Löwdin's projections of the states", "program": "our DFT code", "known_error": "In our tests on eleven compounds of Cr to Ni, VASP's U, which acts on other orbitals than our DFT code's, gave the d states 1 to 9 points more of the valence edge, in one made the lowest empty state another band's, and moved the d states' centre up by up to 0.4 eV and the anion's p down by up to 0.6 in the five where those were compared, while another choice of orbitals often changes a share by 10 to 60% of itself."}, "notes": ["Our DFT code projects the states on free atoms' orbitals, made orthogonal by Löwdin's method, and our own script averages over energy, so counts and shares are approximate.", "A shell's centre is the mean energy of the middle 80% of its filled states, over all its element's atoms, and its marks are the means around their 10% and 90% points. Its count includes its share of the bonds, so a formally empty shell has one too.", "What a shell has below the lowest energy that is counted, as in the 2s bands of N, O and F, is left out, so its count can be short.", "Energies are from the valence-band top, and states are counted down to −12 eV. A shell may have gaps between its marks, so its centre is a mean and needn't be a level. Weight in a distant band can pull a mark far out, and the centre too.", "The U lowers the filled states of the shell that it acts on and raises the empty ones, so these figures depend on its size.", "The shares of the highest filled and the lowest empty state are means over any states that are degenerate with them. Those within 0.3 eV can differ, since a flatter band nearby can outweigh that state.", "The remaining notes are on the crystal's structure and ground state.", "In our tests on oxides of divalent Mn or Ni, the gap in r²SCAN with a U was mostly too narrow, by up to 1.8 eV.", "r²SCAN+U can choose the wrong magnetic order, or give one to a crystal that really has none."], "caution": "Some of these results are doubtful; see the notes after them.", "structure": {"cell": {"a": 13.455, "b": 6.519, "c": 10.133, "beta": 120.19}, "sites": [["Mn", "8f", 0.0554, 0.2345, 0.4951], ["Mn", "8f", 0.1555, 0.3964, 0.8507], ["P", "8f", 0.1757, 0.0935, 0.3064], ["O", "8f", 0.0839, 0.0356, 0.1422], ["O", "8f", 0.1325, 0.2814, 0.3559], ["O", "8f", 0.1936, 0.0829, 0.9174], ["O", "8f", 0.2105, 0.3554, 0.6879], ["F", "8f", 0.0137, 0.4059, 0.8916]], "relaxed_in": "r²SCAN+U (U = 1.7 eV on Mn)", "starting_structure": "a measured one from the Crystallography Open Database"}, "values": {"filled_shells": {"Mn 3d": {"electrons_per_atom": 5.2, "centre_eV": -2.33, "lower_mark_eV": -5.2, "upper_mark_eV": -0.7}, "P 3p": {"electrons_per_atom": 1.0, "centre_eV": -6.5, "lower_mark_eV": -7.3, "upper_mark_eV": -3.6}, "O 2p": {"electrons_per_atom": 5.1, "centre_eV": -4.29, "lower_mark_eV": -7.6, "upper_mark_eV": -1.6}, "F 2p": {"electrons_per_atom": 5.8, "centre_eV": -4.82, "lower_mark_eV": -6.0, "upper_mark_eV": -2.8}}, "shares_within_0.3_eV_of_the_valence_band_top_percent": {"Mn 3d": 54, "O 2p": 39, "F 2p": 3, "P 3p": 1, "the rest": 3}, "shares_within_0.3_eV_of_the_conduction_band_bottom_percent": {"Mn 3d": 6, "O 2p": 2, "the rest": 92}, "shares_of_the_highest_filled_state_percent": {"Mn 3d": 53, "O 2p": 40, "F 2p": 3, "P 3p": 1, "the rest": 3}, "shares_of_the_lowest_empty_state_percent": {"Mn 3d": 4, "P 3p": 1, "the rest": 95}}, "ground_state": {"method": "r²SCAN+U", "program": "our DFT code", "energy_above_hull_meV_per_atom": 0, "magnetic_order": "ferrimagnetic"}, "notes_on_the_results": {"notes": ["The rest of the states lies in shells that aren't named, such as most elements' outer s, or in no orbital, as between the atoms. At the conduction-band bottom it is so large that the named shells are a poor description. Most metals' empty p shells aren't projected on, so their neighbours' counts and shares take in part of that weight.", "The remaining notes are on the crystal's structure and ground state.", "Its opposed Mn moments are equal, as in an antiferromagnet, and it counts as ferrimagnetic only because no symmetry relates their sites."]}, "run_times": {"this_property": ["Our DFT code, r²SCAN+U single point with density of states (32 atoms, 5×5×5 k-mesh, 10×10×10 k-mesh for the density of states, spin-polarised): 3.0 min on 16 vCPUs (AMD EPYC)."]}}